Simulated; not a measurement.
{"formula": "HfPt4Zn2Ga", "space_group": "P4/mmm", "property": "Bader charges", "method": {"name": "r²SCAN, with Bader's analysis of the density", "program": "our DFT code", "known_error": "In our tests on over 100 crystals, our DFT code's and VASP's mean charges of an element differed by 0.01 e in the median, and by about 0.3 e at most, in perchlorates, where our DFT code's match a calculation with all the electrons."}, "notes": ["Sites are numbered by element in the order of the structure's list, and are given only where an element's atoms differ by 0.05 e or more.", "A Bader charge is not an oxidation state: in a salt it's usually smaller, and in an alloy it also counts how the atoms share the space.", "Our own script averages the atoms' charges, and gives any maximum of the density on a bond between two like atoms of a non-metal or metalloid to those atoms.", "Electrons between the atoms, as in an electride, count as an atom's unless the density has a maximum there.", "The values leave out spin–orbit coupling."], "caution": "The crystal's structure or ground state is in some doubt; see the notes after the results.", "structure": {"cell": {"a": 4.637, "c": 5.729}, "sites": [["Hf", "1a", 0, 0, 0], ["Pt", "4i", 0, 0.5, 0.2595], ["Zn", "1b", 0, 0, 0.5], ["Zn", "1c", 0.5, 0.5, 0], ["Ga", "1d", 0.5, 0.5, 0.5]], "relaxed_in": "r²SCAN", "starting_structure": "a calculated one from the Open Quantum Materials Database"}, "values": {"mean_charges_e": {"Hf": 1.91, "Pt": -0.97, "Zn": 0.56, "Ga": 0.84}, "charges_of_unlike_sites_e": {"Zn1": 0.49, "Zn2": 0.63}, "mean_basin_volumes_Å3": {"Hf": 11.6, "Pt": 19.6, "Zn": 10.9, "Ga": 11.2}}, "ground_state": {"method": "r²SCAN", "program": "our DFT code", "energy_above_hull_meV_per_atom": 90, "magnetic_order": "none"}, "notes_on_the_results": {"notes": ["The remaining notes are on the crystal's structure and ground state.", "Started from a learned potential's guess instead, DFT relaxes the crystal into another form, with space group P4/mmm and 15.20 Å³ per atom, which is 8 meV per atom lower, and which the energy above the hull doesn't count."]}, "run_times": {"this_property": ["Our DFT code, r²SCAN single point with Bader charges (8 atoms, 720 k-points): 26 s on 4 vCPUs (AMD EPYC)."]}}